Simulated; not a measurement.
{"formula": "PdPb2", "space_group": "I4/mcm", "property": "relaxed structure and ground state", "method": {"name": "HSEsol", "program": "dft", "in_general": "The crystal is relaxed with density functional theory in a plane-wave PAW code, using HSEsol, a hybrid of PBEsol with a quarter of exact exchange at short range, with spin. DFT starts from a learned potential's guess (PET-MAD or PET-OMat) where that lies near the starting structure, and from the starting structure too where the guess goes far. A few collinear magnetic orders are tried wherever a moment survives, and the relaxation keeps the starting symmetry unless such an order lowers it. All this is at 0 K, for perfectly ordered crystals, without zero-point energy, spin–orbit coupling, a Hubbard U or long-range dispersion forces. Here r²SCAN relaxes each crystal first and searches its magnetic orders. HSEsol then relaxes it again on a coarser k-mesh, and its energy is corrected to the usual mesh by the change that r²SCAN shows between the two. In HSE06, where we tested it, that leaves an error of about 2 meV per atom in an insulator, and up to 20 in a metal. Where both functionals give a crystal no moments and a gap of over 0.15 eV, and r²SCAN shows that the coarser mesh displaces its structure, that is corrected in the same way.", "caveats": ["HSEsol keeps HSE06's screening length, which HSE06's authors chose partly by its agreement with 13 solids' measured band gaps."]}, "notes": ["HSEsol began from r²SCAN's result, and ran on a coarser k-mesh. Its energy is corrected to the usual mesh by the change that r²SCAN shows between the two, which in a metal leaves it uncertain by 5 to 20 meV per atom."], "structure": {"cell": {"a": 6.776, "c": 5.91}, "sites": [["Pd", "4a", 0, 0, 0.25], ["Pb", "8h", 0.1633, 0.6633, 0]], "relaxed_in": "HSEsol", "starting_structure": "a measured one from the Crystallography Open Database", "before_relaxation": {"space_group": "I4/mcm", "cell": {"a": 6.865, "c": 5.844}, "sites": [["Pd", "4a", 0, 0, 0.25], ["Pb", "8h", 0.1636, 0.6636, 0]]}}, "values": {"volume_Å3_per_atom": 22.61, "density_g_per_cm3": 12.75, "formation_energy_eV_per_atom": -0.304, "band_gap_eV": 0.0, "magnetic_order": "none"}, "measured": ["Measured at an unlisted temperature: a = 6.865 Å and c = 5.844 Å (Havinga et al., Journal of the Less-Common Metals 27, 169, 1972; COD 1524520). The relaxed volume is 1.5% smaller. In the measured cell, the relaxed fractional coordinates put every atom within 0.01 Å of its measured place."], "notes_on_the_results": {"notes": ["Relaxed PdPb₂: space group I4/mcm, 6 atoms in the primitive cell, 22.61 Å³ per atom, 12.75 g/cm³", "Neighbours: Pd has 8 Pb at 2.93 Å and 2 Pd at 2.95 Å. Pb has 4 Pd at 2.93 Å and 11 Pb at 3.13 to 3.69 Å.", "Formation energy: −0.304 eV per atom, from fcc Pd (space group Fm-3m, ferromagnetic in the lowest state that our search found in HSEsol, unlike the real metal) and fcc Pb (space group Fm-3m).", "Magnetism: no moments. No lower state with moments came from a search in r²SCAN, or from a start with high spins in HSEsol.", "r²SCAN had relaxed the crystal to 23.63 Å³ per atom.", "Band gap (HSEsol): none, so it is a metal."]}, "run_times": {"this_calculation": ["r²SCAN single point, 12 runs: from 7 s (6 atoms, 6×6×6 k-mesh, light settings) to 18 s (6 atoms, 9×9×9 k-mesh) on 4 vCPUs, summing to 2.4 min.", "r²SCAN single point (12 atoms, 108 k-points, spin-polarised, light settings): 13 s on 16 vCPUs (AMD EPYC).", "r²SCAN relaxation (6 atoms, 256 k-points, 4 steps): 11 s on 4 vCPUs (AMD EPYC).", "HSEsol single point, 3 runs (6 atoms, 5×5×5 k-mesh): from 26 s to 65 s (spin-polarised) on 16 vCPUs, summing to 2.4 min.", "HSEsol relaxation (6 atoms, 5×5×5 k-mesh, 5 steps): 92 s on 16 vCPUs (AMD EPYC).", "Together these used 77 vCPU-minutes."]}}